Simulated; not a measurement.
{"formula": "V2FeSi", "space_group": "Ama2", "property": "altermagnetism and spin splitting", "method": {"name": "r²SCAN", "program": "dft", "known_error": "Its classing of a given order agreed with a second analysis for all 137 antiferromagnets in our tests, so it is as sure as the calculated order and structure."}, "notes": ["The remaining notes are on the crystal's structure and ground state.", "r²SCAN puts the magnetic metals Cr, Fe and Co too low in energy beside many of their compounds, so one that has been made can seem unstable, most of all where that element is among its competing phases.", "r²SCAN can give a metal moments that are too large, or that the real one lacks, and can choose the wrong order."], "structure": {"cell": {"a": 4.54, "b": 6.512, "c": 6.523}, "sites": [["V", "4a", 0, 0, 0], ["V", "4b", 0.25, 0.1187, 0.3739], ["Fe", "4b", 0.25, 0.3714, 0.1185], ["Si", "4b", 0.25, 0.2447, 0.7457]], "relaxed_in": "r²SCAN", "starting_structure": "a calculated one from the Materials Project"}, "values": {"is_altermagnet": false, "largest_spin_moment_within_a_sphere_μB": 1.73, "best_other_order_less_best_altermagnet_meV_per_magnetic_atom": -90}, "ground_state": {"method": "r²SCAN", "program": "dft", "energy_above_hull_meV_per_atom": 49, "magnetic_order": "antiferromagnetic"}, "notes_on_the_results": {"notes": ["In the calculated order, spins are parallel out to 2.82 Å, and opposed in all of the Fe–Fe pairs at 4.28 Å and in none at 4.54 Å. The real crystal's pattern can be another.", "It isn't an altermagnet, since a translation takes one spin's atoms to the other's, which makes the two spins' bands the same at every k-point. Of the orders that were searched, the best altermagnet lies 90 meV per Fe higher. That compares the best order of each sort on the structure and k-points of the search's rougher runs, and so leaves out what each gains by relaxing."]}}